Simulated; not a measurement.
{"subject": "A step of wet etching: the Si–C bond of SiF₃–C₂H₅, attacked in water by H₃O⁺ (hydrolysis), with 3 further water molecules", "context": "The cluster is a free molecule that stands for one site of a low-k film, as made or after a plasma, with no lattice to hold it. The etchant is met in acid baths. Clusters and etchants are crossed systematically, so this needn't be a workable etch, and one step's rate isn't a film's etch rate.", "cluster_smiles": "C[CH2:2][Si:1](F)(F)F", "etchant_smiles": "[OH3+:3]", "numbered_atoms": "1 is the centre, 2 leaves it, and 3 or an atom like it attacks. Protons on N, O, S and halogens are free to move, so the names are of the starting forms.", "total_charge": 1, "method": {"search": "A learned potential (OrbMol-v2), with a correction for the solvent that we fitted to DFT, searched at random for the complexes, intermediates and saddles, with protons passing directly or by way of the other molecules. It kept only paths on which the named etchant breaks the named bond, though a water may bind the centre too, and which leave the cluster's other bonds whole. So an attack by another of the molecules, on another bond or on a capping group may be faster. Most of that search ran on a quicker network that we taught to copy the potential, which then refined the lowest. All structures are closed shells, so no path by way of radicals, or of the solid's own electrons and holes, was searched.", "structures_and_vibrations": "B3LYP-D4 in PySCF, in a C-PCM continuum of water with SMD's radii (but at least 2 Å for metals), then converged the lowest candidates, followed each saddle downhill to both its ends by relaxations in short steps, and gave the vibrations, by differences of its forces. Its basis is def2-SVP on H to F, and def2-TZVP on heavier atoms without the main groups' f functions, with diffuse functions on N, chalcogens and halogens. Every structure, vibration and energy here is from DFT or beyond. ", "energies": "Final energies are single points by PySCF, in the def2-TZVPD basis with density fitting, in SMD's continuum of water at 25 °C, with SMD18's radii for Br and I and at least 2 Å for each metal. Elements past Kr have def2's scalar-relativistic core potentials, and there is no other relativity, no spin–orbit coupling and no counterpoise correction. The second continuum is C-PCM, with 1.2 times the van der Waals radii (1.32 Å for H, and at least 2.4 Å for metals) and no surface tensions. The values in a vacuum are on the same structures. There most ions with two or more negative charges don't bind their last electrons, which only the basis holds in. CCSD(T) is a composite estimate of its basis limit in a vacuum, with ωB97M-V's solvation energy added: Hartree–Fock in quadruple zeta, MP2's correlation extrapolated from triple and quadruple zeta (both by PySCF), and Psi4's DLPNO-CCSD(T) less its local MP2 in triple zeta, with its normal cut-offs, but for a tight one on pairs and looser ones on triples. The bases are jun-cc-pV(n+d)Z for H, B to F and Al to Cl, cc-pwCVnZ for the d block, and aug-cc-pwCVnZ less its highest diffuse shell for the heavier p block, with core potentials from Cu on. The d block's outer cores and the heavier p block's d shells are correlated, and other cores are frozen. On 14 small reactions of ours, the local approximation was 0.014 eV (0.6% of their mean size) from canonical CCSD(T) on average, and at most 0.04 eV (3%), and bound every complex a little too weakly.", "charges_and_bond_orders": "Charges, Wiberg's bond orders (both in intrinsic atomic orbitals) and frontier levels are ωB97M-V's in SMD. Atoms are numbered by their lines in that point's own structure, and angles are in degrees.", "free_energies": "A free energy adds to each method's energy the zero-point and thermal terms of a rigid rotor and harmonic oscillator, with Grimme's free-rotor entropy for soft modes, at 1 mol/L. Each state is the lowest arrangement that was found for it, with no symmetry number or entropy of conformers, so values are for one bond. Changes of conformer and of hydrogen bonds, the moves of protons away from an intermediate's centre or within the reactants' and products' complexes, and a metal's uptake of water are all taken to be fast.", "barriers_and_rates": "The barrier is the largest rise in free energy along the path, from the separate reactants, their complex, or any intermediate that is reached before that rise's top. B3LYP-D4, with estimated thermal terms, judges which minima off the path are so reached. But where such a minimum seemed deep enough to raise the barrier, and its way in lay within about 30 kJ/mol of that top, ωB97M-V at 25 °C settles it for all methods. Every method's barrier is along the path that is lowest by ωB97M-V, which needn't be its own lowest. Rates are Eyring's, with no tunnelling or recrossing. The continuum is that of pure water at 25 °C at every temperature, which is a rough stand-in for a hot or concentrated bath, and its own entropy is counted in the energy. Bringing molecules together costs a gas's entropy here, so a barrier from the separate reactants probably grows too fast with temperature, by roughly 15 kJ/mol in 100 K, and these rates give no reliable activation energy."}, "known_errors": "These calculations missed their check against measurements, in every method. On 31 measured rates of molecules in water, ωB97M-V's barriers are 13 kJ/mol (17%) off on average, which is over a hundredfold in rate. It orders 49 of 53 clearly different pairs of molecules' rates rightly, but its differences are about as far off as the measured ones are large. Against 19 etch rates of Si, Ge and their compounds, each taken as one site's barrier, it's 27 kJ/mol (30%) off, and orders only 16 of 21 clear pairs rightly, so it doesn't predict selectivities. Its 22 activation energies are 30 kJ/mol (51%) too low on average. No molecule tested an oxidation, fluoride's attack on Si, or any bond of Si or Ge but Si–O, and nothing tested HfO₂, ZrO₂, a low-k film or any III–V compound but AlN. H₃O⁺ has to stay beside the bond, and one of its own few waters attacks, so its barrier is probably higher than in a bath. Water's own path also runs in such a bath, so a barrier above water's doesn't mean that this etchant slows the step. In our own tests, three new searches in place of the one, with an earlier and less thorough way of following them up, moved 102 barriers by 4 kJ/mol (6%) on average, 13 of them by over 10, and by at most 26. Converging and vibrating the structures again in a triple-zeta basis on every atom moved 21 smaller cases' barriers by 1.2 kJ/mol (1.4%) on average, and by at most 4. The forces leave out the grid's response. Adding it, on a finer grid, moved 34 structures' free energies by 0.3 kJ/mol on average (0.4% of a typical barrier), and by at most 3.", "separate_reactants": {"about": "The zero of every level is the cluster alone at 1 mol/L, and the etchant together with its waters at 1 mol/L, each in the continuum.", "cluster": {"centre": "Si3", "centre's_charge": 2.03, "centre's_neighbours": [{"atoms": "Si3–C2", "group": "CH₂(C), which leaves", "length_ang": 1.823, "bond_order": 0.83, "charge": -0.77}, {"atoms": "Si3–F4", "group": "F", "length_ang": 1.6, "bond_order": 0.65, "charge": -0.57, "hydrogen_bonds_accepted": 0, "angle_from_the_leaving_atom": 113}, {"atoms": "Si3–F5", "group": "F", "length_ang": 1.6, "bond_order": 0.65, "charge": -0.57, "hydrogen_bonds_accepted": 0, "angle_from_the_leaving_atom": 114}, {"atoms": "Si3–F6", "group": "F", "length_ang": 1.599, "bond_order": 0.66, "charge": -0.57, "hydrogen_bonds_accepted": 0, "angle_from_the_leaving_atom": 113}], "highest_filled_eV": -11.479, "lowest_empty_eV": 0.902}, "etchant_with_its_waters": {"molecules": "H₃O⁺ + 3 H₂O", "highest_filled_eV": -12.24, "imaginary_modes_counted_as_real_per_cm": ["30i"]}}, "mechanism": "associative: the centre takes a new group, and the bond breaks afterwards", "lowest_path_found": [{"point": "the reactants' complex", "molecules": "SiC₂H₅F₃ + H₃O⁺ + 3 H₂O", "free_energy_at_25_C_kJ_per_mol": {"ωB97M-V": 35.5, "PBE0-D3(BJ)": 35.1, "r²SCAN-D4": 34.2, "LC-ωPBE-D3(BJ)": 37.6, "CCSD(T)": 37.6, "ωB97M-V in C-PCM": 41.1}, "energy_without_thermal_terms_by_ωB97M-V_kJ_per_mol": -19.8, "centre": "Si3", "centre's_charge": 2.01, "centre's_neighbours": [{"atoms": "Si3–C2", "group": "CH₂(C), which leaves", "length_ang": 1.824, "bond_order": 0.83, "charge": -0.76}, {"atoms": "Si3–F4", "group": "F", "length_ang": 1.597, "bond_order": 0.66, "charge": -0.57, "hydrogen_bonds_accepted": 0, "angle_from_the_leaving_atom": 115}, {"atoms": "Si3–F5", "group": "F", "length_ang": 1.604, "bond_order": 0.64, "charge": -0.56, "hydrogen_bonds_accepted": 1, "angle_from_the_leaving_atom": 115}, {"atoms": "Si3–F6", "group": "F", "length_ang": 1.604, "bond_order": 0.65, "charge": -0.58, "hydrogen_bonds_accepted": 0, "angle_from_the_leaving_atom": 112}]}, {"point": "saddle 1", "what": "Between the two ends of its descents, Si3–O8 forms.", "unstable_mode_per_cm": "132i", "that_mode_mostly_changes": ["Si3–O8"], "free_energy_at_25_C_kJ_per_mol": {"ωB97M-V": 66.3, "PBE0-D3(BJ)": 69.8, "r²SCAN-D4": 65.7, "LC-ωPBE-D3(BJ)": 70.8, "CCSD(T)": 74.0, "ωB97M-V in C-PCM": 81.8}, "energy_without_thermal_terms_by_ωB97M-V_kJ_per_mol": -3.5, "note": "By ωB97M-V, with the thermal terms, it lies under a neighbouring minimum, and so is no barrier from that side.", "centre": "Si3", "centre's_charge": 1.95, "centre's_neighbours": [{"atoms": "Si3–C2", "group": "CH₂(C), which leaves", "length_ang": 1.849, "bond_order": 0.81, "charge": -0.74}, {"atoms": "Si3–F4", "group": "F", "length_ang": 1.614, "bond_order": 0.64, "charge": -0.58, "hydrogen_bonds_accepted": 0, "angle_from_the_leaving_atom": 122}, {"atoms": "Si3–F5", "group": "F", "length_ang": 1.626, "bond_order": 0.61, "charge": -0.57, "hydrogen_bonds_accepted": 1, "angle_from_the_leaving_atom": 120}, {"atoms": "Si3–F6", "group": "F", "length_ang": 1.642, "bond_order": 0.59, "charge": -0.61, "hydrogen_bonds_accepted": 0, "angle_from_the_leaving_atom": 103}, {"atoms": "Si3–O8", "group": "OH₂", "length_ang": 2.249, "bond_order": 0.23, "charge": -0.73, "hydrogen_bonds_accepted": 0, "angle_from_the_leaving_atom": 84}]}, {"point": "intermediate 1", "what": "an adduct", "molecules": "SiC₂H₇OF₃ + H₃O⁺ + 2 H₂O", "free_energy_at_25_C_kJ_per_mol": {"ωB97M-V": 66.7, "PBE0-D3(BJ)": 70.5, "r²SCAN-D4": 66.3, "LC-ωPBE-D3(BJ)": 69.8, "CCSD(T)": 73.9, "ωB97M-V in C-PCM": 84.9}, "energy_without_thermal_terms_by_ωB97M-V_kJ_per_mol": -5.9, "centre": "Si3", "centre's_charge": 1.94, "centre's_neighbours": [{"atoms": "Si3–C2", "group": "CH₂(C), which leaves", "length_ang": 1.86, "bond_order": 0.79, "charge": -0.74}, {"atoms": "Si3–F4", "group": "F", "length_ang": 1.63, "bond_order": 0.61, "charge": -0.59, "hydrogen_bonds_accepted": 0, "angle_from_the_leaving_atom": 120}, {"atoms": "Si3–F5", "group": "F", "length_ang": 1.667, "bond_order": 0.56, "charge": -0.62, "hydrogen_bonds_accepted": 0, "angle_from_the_leaving_atom": 101}, {"atoms": "Si3–F6", "group": "F", "length_ang": 1.63, "bond_order": 0.61, "charge": -0.59, "hydrogen_bonds_accepted": 0, "angle_from_the_leaving_atom": 120}, {"atoms": "Si3–O10", "group": "OH₂", "length_ang": 2.016, "bond_order": 0.33, "charge": -0.71, "hydrogen_bonds_accepted": 0, "angle_from_the_leaving_atom": 89}]}, {"point": "saddle 2", "what": "Between the two ends of its descents, Si3–O7 forms, Si3–C2 breaks, H17 moves from O7 to C2, H22 moves from O9 to O7 and H24 moves from O10 to O8.", "unstable_mode_per_cm": "1234i", "that_mode_mostly_changes": ["O7–H17", "C2–H17"], "free_energy_at_25_C_kJ_per_mol": {"ωB97M-V": 182.2, "PBE0-D3(BJ)": 175.8, "r²SCAN-D4": 161.4, "LC-ωPBE-D3(BJ)": 179.7, "CCSD(T)": 195.4, "ωB97M-V in C-PCM": 196.3}, "energy_without_thermal_terms_by_ωB97M-V_kJ_per_mol": 117.0, "centre": "Si3", "centre's_charge": 1.98, "centre's_neighbours": [{"atoms": "Si3–C2", "group": "CH₃(C), which leaves", "length_ang": 2.028, "bond_order": 0.47, "charge": -0.7}, {"atoms": "Si3–F4", "group": "F", "length_ang": 1.665, "bond_order": 0.54, "charge": -0.63, "hydrogen_bonds_accepted": 0, "angle_from_the_leaving_atom": 88}, {"atoms": "Si3–F5", "group": "F", "length_ang": 1.631, "bond_order": 0.61, "charge": -0.59, "hydrogen_bonds_accepted": 0, "angle_from_the_leaving_atom": 114}, {"atoms": "Si3–F6", "group": "F", "length_ang": 1.677, "bond_order": 0.53, "charge": -0.63, "hydrogen_bonds_accepted": 0, "angle_from_the_leaving_atom": 87}, {"atoms": "Si3–O7", "group": "OH₂", "length_ang": 3.033, "bond_order": 0, "charge": -0.66, "hydrogen_bonds_accepted": 1, "angle_from_the_leaving_atom": 59}, {"atoms": "Si3–O10", "group": "OH", "length_ang": 1.683, "bond_order": 0.67, "charge": -0.82, "hydrogen_bonds_accepted": 1, "angle_from_the_leaving_atom": 132}], "other_changing_bonds": [{"atoms": "C2–H17", "length_ang": 1.352, "bond_order": 0.43}, {"atoms": "O7–H17", "length_ang": 1.308, "bond_order": 0.33}, {"atoms": "O8–H24", "length_ang": 1.048, "bond_order": 0.61}, {"atoms": "O10–H24", "length_ang": 1.464, "bond_order": 0.21}]}, {"point": "the products' complex", "molecules": "SiHOF₃ + C₂H₆ + H₃O⁺ + 2 H₂O", "energy_without_thermal_terms_by_ωB97M-V_kJ_per_mol": -91.9, "centre": "Si3", "centre's_charge": 2.14, "centre's_neighbours": [{"atoms": "Si3–C2", "group": "CH₃(C), which leaves", "length_ang": 3.751, "bond_order": 0, "charge": -0.47}, {"atoms": "Si3–F4", "group": "F", "length_ang": 1.586, "bond_order": 0.66, "charge": -0.57, "hydrogen_bonds_accepted": 0}, {"atoms": "Si3–F5", "group": "F", "length_ang": 1.588, "bond_order": 0.66, "charge": -0.57, "hydrogen_bonds_accepted": 0}, {"atoms": "Si3–F6", "group": "F", "length_ang": 1.584, "bond_order": 0.66, "charge": -0.57, "hydrogen_bonds_accepted": 0}, {"atoms": "Si3–O10", "group": "OH", "length_ang": 1.589, "bond_order": 0.83, "charge": -0.9, "hydrogen_bonds_accepted": 1}]}], "barrier": {"range_over_the_methods_kJ_per_mol": 34.9, "that_range_as_percent_of_ωB97M-V's_barrier": 19, "by_ωB97M-V_it_runs": "from the separate reactants to saddle 2", "its_parts_by_ωB97M-V_kJ_per_mol": {"energy_in_a_vacuum": 198.2, "the_continuum": -81.2, "zero_point_energy": 4.2, "thermal_enthalpy": -7.0, "minus_T_times_entropy": 68.0}, "the_same_rise_by_the_structures'_B3LYP-D4_kJ_per_mol": 188.4}, "rates": [{"celsius": 25, "barrier_by_ωB97M-V_kJ_per_mol": 182.2, "log10_of_the_rate_per_second_with_1_mol_per_L_of_etchant": {"ωB97M-V": -19.1, "PBE0-D3(BJ)": -18.0, "r²SCAN-D4": -15.5, "LC-ωPBE-D3(BJ)": -18.7, "CCSD(T)": -21.4, "ωB97M-V in C-PCM": -21.6}, "log10_of_the_dilute_rate_constant_from_the_separate_reactants_by_ωB97M-V_L_per_mol_s": -19.1}, {"celsius": 80, "barrier_by_ωB97M-V_kJ_per_mol": 194.3, "log10_of_the_rate_per_second_with_1_mol_per_L_of_etchant": {"ωB97M-V": -15.9, "PBE0-D3(BJ)": -14.9, "r²SCAN-D4": -12.8, "LC-ωPBE-D3(BJ)": -15.5, "CCSD(T)": -17.8, "ωB97M-V in C-PCM": -17.9}}, {"celsius": 160, "barrier_by_ωB97M-V_kJ_per_mol": 211.7, "log10_of_the_rate_per_second_with_1_mol_per_L_of_etchant": {"ωB97M-V": -12.6, "PBE0-D3(BJ)": -11.8, "r²SCAN-D4": -10.1, "LC-ωPBE-D3(BJ)": -12.3, "CCSD(T)": -14.2, "ωB97M-V in C-PCM": -14.3}}], "net_reaction": {"about": "That bond's reaction with the neutral reagent, between separate molecules in the continuum with no explicit water, each at 1 mol/L but for water, which is pure. Against eight measured equilibria, ωB97M-V's net reactions are 28 kJ/mol (109%) too favourable for the four in which HF replaces a borate's OH, and 6 (47%) off on average for the rest.", "smiles": "CC[Si](F)(F)F + O >> CC + O[Si](F)(F)F", "free_energy_at_25_C_kJ_per_mol": {"ωB97M-V": -89.5, "PBE0-D3(BJ)": -84.6, "r²SCAN-D4": -95.1, "LC-ωPBE-D3(BJ)": -84.1, "CCSD(T)": -93.3, "ωB97M-V in C-PCM": -96.9}, "energy_without_thermal_terms_by_ωB97M-V_kJ_per_mol": -77.5}, "other_saddles_or_held_points": {"about": "These are the structures' own B3LYP-D4 energies, with no thermal terms, above the reactants' complex. None is on the paths above.", "list": [{"between": ["the reactants' complex", "an adduct"], "is_a_saddle": true, "energy_kJ_per_mol": 62.0, "changing_bonds_ang": ["Si–O 2.56", "Si–O 2.10"]}, {"between": ["the reactants' complex", "an adduct"], "is_a_saddle": true, "energy_kJ_per_mol": 66.2, "changing_bonds_ang": ["Si–O 2.22"]}, {"between": ["the products' complex", "an adduct"], "is_a_saddle": true, "energy_kJ_per_mol": 170.5, "changing_bonds_ang": ["C–Si 2.10", "C–H 1.33", "O–H 1.33"]}]}, "starts_in_the_search": 9127, "series": ["SiF₃ bound to an organic group, in which what changes is the group that leaves", "SiF₃–C₂H₅ with each etchant"], "structures_ang": {"the separate cluster": ["C 1.249 0.736 0.017", "C -0.273 0.627 -0.190", "Si -0.954 -1.040 0.101", "F -0.321 -2.160 -0.850", "F -0.717 -1.578 1.589", "F -2.534 -1.128 -0.132", "H 1.799 0.067 -0.662", "H 1.586 1.765 -0.180", "H 1.536 0.480 1.049", "H -0.554 0.911 -1.220", "H -0.815 1.319 0.478"], "the reactants' complex": ["C -0.795 -0.472 1.924", "C 0.419 0.438 1.656", "Si 1.945 -0.471 1.239", "F 3.242 0.439 1.049", "F 1.845 -1.401 -0.065", "F 2.352 -1.502 2.399", "O -2.494 1.472 -0.512", "O 1.588 1.340 -1.383", "O -0.711 0.344 -1.988", "O -0.577 -2.177 -1.501", "H -0.598 -1.187 2.737", "H -1.072 -1.046 1.028", "H -1.664 0.135 2.221", "H 0.210 1.150 0.843", "H 0.656 1.046 2.547", "H -3.360 1.521 -0.949", "H 0.196 0.753 -1.756", "H -2.658 0.993 0.317", "H 1.552 2.292 -1.199", "H 2.244 1.244 -2.093", "H -0.669 -0.662 -1.803", "H -1.423 0.766 -1.388", "H -0.487 -2.715 -2.305", "H 0.259 -2.299 -1.018"], "saddle 1": ["C 1.639 -1.465 1.072", "C 1.584 -0.125 0.323", "Si 1.216 -0.230 -1.486", "F 2.171 0.448 -2.596", "F -0.325 -0.325 -1.996", "F 1.606 -1.783 -1.854", "O -1.443 2.214 0.511", "O 0.674 1.941 -1.257", "O -1.793 -0.123 1.546", "O -2.258 -1.648 -0.378", "H 0.685 -2.010 0.993", "H 1.836 -1.295 2.142", "H 2.431 -2.122 0.684", "H 2.548 0.408 0.407", "H 0.843 0.541 0.788", "H -2.264 2.520 0.089", "H -1.644 0.815 1.157", "H -1.237 2.886 1.184", "H -0.106 2.099 -0.672", "H 0.469 2.383 -2.096", "H -0.968 -0.393 1.988", "H -1.970 -0.794 0.746", "H -2.026 -2.573 -0.192", "H -1.667 -1.370 -1.103"], "intermediate 1": ["C -2.828 -0.549 0.027", "C -1.314 -0.369 0.188", "Si -0.473 -1.305 1.558", "F 0.296 -2.705 1.230", "F -1.772 -2.092 2.246", "F -0.099 -0.554 2.955", "O 1.813 -0.864 -1.688", "O 1.234 2.209 0.686", "O 1.231 1.624 -1.805", "O 1.293 -0.519 0.984", "H -3.373 -0.233 0.930", "H -3.094 -1.599 -0.168", "H -3.205 0.053 -0.816", "H -1.067 0.696 0.340", "H -0.793 -0.646 -0.745", "H 1.450 0.616 -1.824", "H 1.190 -1.461 -2.138", "H 2.696 -1.096 -2.021", "H 1.969 2.777 0.973", "H 0.423 2.633 1.016", "H 1.204 1.920 -0.817", "H 0.343 1.751 -2.187", "H 1.322 0.468 1.015", "H 1.555 -0.754 0.060"], "saddle 2": ["C 1.371 2.062 -0.124", "C 0.997 1.114 -1.268", "Si 1.026 -0.914 -1.216", "F 1.635 -0.805 0.330", "F 2.411 -1.560 -1.787", "F 0.346 -0.870 -2.748", "O -1.466 0.651 -0.481", "O -0.794 -2.250 1.727", "O -1.495 0.184 2.180", "O -0.107 -2.034 -0.677", "H 1.996 1.560 0.625", "H 0.469 2.439 0.381", "H 1.926 2.928 -0.514", "H 0.466 1.621 -2.092", "H 1.935 0.831 -1.798", "H -0.840 0.690 2.691", "H -0.218 0.673 -0.873", "H -1.856 1.515 -0.698", "H -1.110 -1.310 1.984", "H -1.546 -2.863 1.823", "H -2.346 0.321 2.631", "H -1.512 0.559 0.510", "H -0.768 -2.330 -1.323", "H -0.518 -2.211 0.717"], "the products' complex": ["C 0.555 1.959 -0.337", "C 1.101 1.427 -1.661", "Si 1.774 -2.017 -0.336", "F 2.878 -1.015 0.207", "F 2.218 -3.461 0.154", "F 1.865 -2.038 -1.916", "O -2.510 0.469 1.097", "O -1.987 -0.563 -1.085", "O -0.443 -0.510 2.362", "O 0.297 -1.636 0.107", "H 0.589 1.191 0.450", "H -0.494 2.283 -0.436", "H 1.137 2.825 0.019", "H 1.075 2.199 -2.448", "H 2.148 1.096 -1.563", "H 0.183 0.167 2.671", "H 0.514 0.569 -2.025", "H -3.352 0.125 1.445", "H -2.333 0.044 0.117", "H -1.786 0.108 -1.757", "H -0.597 -1.098 3.122", "H -1.764 0.123 1.689", "H 0.062 -1.249 1.005", "H -1.129 -0.998 -0.879"]}, "run_times": ["search by a learned potential (OrbMol-v2) plus a model of solvation (24 atoms): 625 s on 32 vCPUs (Intel Xeon).", "convergence of saddles, with the descents to their ends, by B3LYP-D4 in C-PCM water, in PySCF, 7 runs (24 atoms): 467 to 1,070 s each on 8 vCPUs (AMD EPYC, Intel Xeon).", "relaxation of the lowest candidates by B3LYP-D4 in C-PCM water, in PySCF, 3 runs (24 atoms): 308 to 440 s each on 8 vCPUs (AMD EPYC, Intel Xeon).", "vibrations by B3LYP-D4 in C-PCM water, in PySCF, 5 runs (24 atoms): 400 to 617 s each on 16 vCPUs (AMD EPYC, Intel Xeon).", "def2-TZVPD single points in PySCF, in four functionals in SMD water, and in ωB97M-V also in C-PCM and a vacuum, 13 runs (3 to 24 atoms): 18 to 852 s each on 4 vCPUs (AMD EPYC, Intel Xeon).", "search by a learned potential (OrbMol-v2) plus a model of solvation, 2 runs (11 to 13 atoms): 17 to 310 s each on 16 vCPUs (AMD EPYC).", "relaxation of the lowest candidates by B3LYP-D4 in C-PCM water, in PySCF, 5 runs (3 to 13 atoms): 16 to 107 s each on 4 vCPUs (AMD EPYC).", "vibrations by B3LYP-D4 in C-PCM water, in PySCF, 5 runs (3 to 13 atoms): 7 to 149 s each on 4 vCPUs (AMD EPYC, Intel Xeon).", "search by a learned potential (OrbMol-v2) plus a model of solvation, 3 runs (3 to 8 atoms): 10 to 93 s each on 4 vCPUs (AMD EPYC)."]}